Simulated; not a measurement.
{"fragment": "NCCN", "formula": "C2N2", "face": "Rh(211)", "about": "Part of a survey of atoms and small clusters of C, B, Si and P, some with N or O, which a precursor or co-reactant might leave in the thermal atomic layer deposition of Rh on itself. The slab was cut from the crystal at rev-vdW-DF2's lattice (a = 3.811 Å), and is 8.4 Å thick, with its lowest 50% of atoms held. It has (111) terraces three atoms wide, between (100) steps. In rev-vdW-DF2's tests of this slab with Cl, CO and an adatom, a finer k-mesh than the energies' moved an energy of adsorption by up to 0.02 eV (1.3%), a wider cell (where the site was the same) by 0.006 eV (0.4%), and more held layers by 0.03 eV (1.7%), where the percentages are of those energies' mean size. The clean slab has no moment in rev-vdW-DF2, but r²SCAN+rVV10 has a magnetic state that is 2 meV an atom lower, which isn't used.", "method": "Plane-wave PAW DFT. rev-vdW-DF2 made the structures and vibrations, from starts that learned potentials proposed, and r²SCAN+rVV10, optB88-vdW and RPBE are single points on those structures. optB88-vdW is close kin to rev-vdW-DF2, so their agreement shows little, and RPBE has no dispersion, so it binds large fragments too weakly. A star marks what is adsorbed. Each fragment is alone in its cell on a clean face, where a film that grows is crowded and rough. Energies are electronic, with no zero-point energy unless they say so. The slab is Rh72, with its lowest 36 atoms held, in a cell of 1.07 nm² by 25 Å, with a dipole correction. Its k-mesh is 2×2 shifted for structures and 3×3 for energies, which are extrapolated from a Gaussian smearing of 0.2 eV. Each energy had a search for lower electronic states. rev-vdW-DF2's also tested for a magnet, and the other methods have spin only where it found one. Free molecules and solids were relaxed in rev-vdW-DF2 too, in cells and meshes of their own, and each method has one cutoff for them and the slab. Atoms count as bonded within 1.22 times the sum of their covalent radii plus 0.1 Å, and hollows of different stacking aren't told apart. Wavenumbers are with the slab held still, so by the reduced mass the stretch of a bond to one of its atoms is too low, by up to about half where that atom is much the lighter.", "search": "The learned potential PET-MAD relaxed 112 starts, which were made by docking it at random sites. It then tried 64 changes to the lowest. Another learned potential relaxed 144 more starts. DFT relaxed 5 of the proposed structures.", "known_errors": ["Against 9 binding energies of H, O and small molecules on Ru, Rh and Ir, derived from measurements, the mean absolute error was 0.33 eV (29% of the mean size) in rev-vdW-DF2, 0.49 (43%) in r²SCAN+rVV10, 0.33 (29%) in optB88-vdW and 0.29 (25%) in RPBE. In rev-vdW-DF2, all of them were too strong. RPBE's error is mostly that of NH₃ and two alkanes, which it binds too weakly or not at all. In rev-vdW-DF2, 7 differences between them of over 0.2 eV (0.61 on average) were 25% off, and 100% had the right sign. So rev-vdW-DF2 missed our pass mark (0.2 eV and 25%, with differences under 50% off and 85% right in sign). Trends between faces are barely tested. No measured case had a halogen, a precursor or a large ligand, or was on Mo or a compound.", "No measured case had B, Si, P, a bare cluster or a C–C scission, and the error in an energy of formation grows with each atom.", "A random 75 early fragments were searched again, about three times as hard and from another seed. In rev-vdW-DF2 that found a state over 0.1 eV lower (3% of a mean formation energy) in 6 of them, by at most 0.8 eV. The larger ones among them had had about 50 to 65 starts on PET-MAD, where later ones have 112."], "formation_energy_eV": {"reaction": "2 NH3(g) + 2 CH4(g) → NCCN* + 7 H2(g)", "rev-vdW-DF2": 4.22, "r²SCAN+rVV10": 4.56, "optB88-vdW": 4.27, "RPBE": 5.64, "range": "1.42 eV, 30% of their mean size (0.34 eV without RPBE)", "signs": "agree"}, "in_rev-vdW-DF2": {"bonded": "N to 2 Rh; C to 2 Rh; C to 3 Rh; N to 1 Rh", "bonds_to_the_slab_Å": {"N1–Rh(s)": [1.97, 1.99], "C2–Rh(s)": [2.1, 2.18], "C3–Rh(s)": [2.03, 2.24, 2.52], "N4–Rh(s)": [2.03]}, "own_bonds_Å": {"N1–C2": 1.34, "C2–C3": 1.43, "C3–N4": 1.28}, "bader_charge_e": -1.02, "bader_charges_e": {"N1": -0.9, "C2": 0.35, "C3": 0.44, "N4": -0.91}, "work_function_eV": {"clean": 5.15, "with_it": 5.39}, "d_band_centre_of_the_bonded_atoms_when_clean_eV": -1.78, "largest_move_of_a_slab_atom_Å": 0.17, "wavenumbers_cm-1": "119 191 289 330 360 372 440 479 610 812 1199 1506", "poses_and_their_eV_above_it_on_the_structures_mesh": [["N to 2 Rh; C to 2 Rh; C to 3 Rh; N to 1 Rh", 0.0], ["N to 3 Rh; C to 2 Rh", 0.05], ["N to 2 Rh; C to 2 Rh; C to 1 Rh; N to 1 Rh", 0.09], ["N to 1 Rh; C to 1 Rh; C to 2 Rh; N to 2 Rh", 0.19], ["N to 1 Rh; C to 1 Rh; C to 2 Rh; N to 2 Rh", 0.29]], "structure_Å": "N1 0.00 0.00 1.04; C2 0.77 0.87 0.37; C3 2.13 1.27 0.56; N4 3.28 1.25 1.12; Rh(s) -1.72 0.14 0.09; Rh(s) 0.46 -1.68 0.07; Rh(s) -0.20 1.87 -1.20; Rh(s) 1.87 0.15 -1.36; Rh(s) 2.23 2.85 -0.70; Rh(s) 4.35 1.00 -0.59"}, "run_times": ["a search for a fragment's poses with the learned potential PET-MAD (76 atoms): 357 s on 16 vCPUs (AMD EPYC).", "relaxations with a learned potential, and not DFT (76 atoms): 18 s on one shared H100.", "rev-vdW-DF2 relaxation of a slab, 6 runs (72 to 76 atoms): 34 to 346 s each on 16 vCPUs (AMD EPYC, Intel Xeon).", "rev-vdW-DF2 single point on a slab, with a search for lower electronic states, 4 runs (72 to 76 atoms): 25 to 1,150 s each on 16 vCPUs (AMD EPYC, Intel Xeon).", "r²SCAN+rVV10 single point on a slab, with a search for lower electronic states, 2 runs (72 to 76 atoms): 122 to 619 s each on 16 vCPUs (AMD EPYC, Intel Xeon).", "optB88-vdW single point on a slab, with a search for lower electronic states, 2 runs (72 to 76 atoms): 38 to 62 s each on 16 vCPUs (AMD EPYC).", "RPBE single point on a slab, with a search for lower electronic states, 2 runs (72 to 76 atoms): 29 to 64 s each on 16 vCPUs (AMD EPYC, Intel Xeon).", "rev-vdW-DF2 force constants of an adsorbate by finite differences in the DFT code (76 atoms): 585 s on 16 vCPUs (Intel Xeon)."]}